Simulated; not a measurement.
{"formula": "BaPtF6", "space_group": "R-3m", "property": "dielectric response", "method": {"name": "r²SCAN perturbation theory, at 0 K", "program": "dft"}, "notes": ["The indices and the reflectance, at normal incidence, hold well below the gap and above the vibrations, and the polarisability is by Clausius and Mossotti's relation. A single permittivity is a mean over directions, and the single index and the reflectance follow from the mean electronic permittivity. The principal indices are listed lowest first, and the birefringence is their spread.", "Tensors have x along a and y in the plane of a and b, and a Born tensor is that of the atom at its site's listed position, with a row for each direction of the field.", "The listed frequencies are harmonic, at Γ and transverse, with each degenerate set given once, and a negative one is imaginary. Stability away from Γ wasn't calculated.", "The values leave out spin–orbit coupling.", "The remaining notes are on the crystal's structure and ground state.", "In our tests on compounds of Rh, Ir, Pd, Pt or Au with oxygen or a halogen, the gap in r²SCAN was typically 30 to 50% narrower than HSE06's, which may itself be too wide.", "With spin–orbit coupling a gap in r²SCAN is usually too narrow, so it needn't be nearer the real one than the gap without."], "caution": "Some of these results are doubtful; see the notes after them.", "values": {"static_permittivity": null, "electronic_permittivity": 2.67, "ionic_permittivity": null, "refractive_index": 1.64, "principal_refractive_indices": [1.61, 1.61, 1.686], "birefringence": 0.077, "reflectance_below_the_gap": 0.058, "electronic_polarisability_Å3_per_formula_unit": 10.1, "static_permittivity_tensor": null, "electronic_permittivity_tensor": [[2.59, 0, 0], [0, 2.59, 0], [0, 0, 2.84]], "born_charges_e": [{"site": "Ba", "mean": 2.88, "tensor": [[2.83, 0, 0], [0, 2.83, 0], [0, 0, 2.99]]}, {"site": "Pt", "mean": 3.04, "tensor": [[2.81, 0, 0], [0, 2.81, 0], [0, 0, 3.52]]}, {"site": "F", "mean": -0.99, "tensor": [[-1.2, 0.45, -0.48], [0.45, -0.68, 0.27], [-0.5, 0.29, -1.08]]}], "infrared_active_frequencies_cm-1": [89, 116, 241, 270, 297, 551, 555], "permittivity_that_each_adds": null, "other_optical_frequencies_cm-1": [-52, 140, 223, 227, 256, 584, 605], "highest_polar_longitudinal_frequency_cm-1": 614}, "structure": {"cell": {"a": 7.488, "c": 7.263}, "sites": [["Ba", "3a", 0, 0, 0], ["Pt", "3b", 0, 0, 0.5], ["F", "18h", 0.117, 0.883, 0.6671]], "relaxed_in": "r²SCAN", "starting_structure": "a calculated one from the Open Quantum Materials Database"}, "ground_state": {"method": "r²SCAN", "program": "dft", "energy_above_hull_meV_per_atom": 5, "magnetic_order": "none"}, "notes_on_the_results": {"notes": ["The static permittivity is too unsure to count as a result. A vibration at Γ is imaginary, at 52i cm⁻¹, so in r²SCAN the crystal would distort, unless zero-point motion or heat holds it. The ions' response holds only at a minimum. Moving the atoms along the vibration at 52i cm⁻¹ would lower the space group to R-3. As calculated, the static permittivity would be 7.43 in the plane of a and b and 6.90 along c, with a mean of 7.25.", "The lowest optical vibration's kinetic energy is 100% F, and the highest one's 100% F.", "The structure's symmetry forbids piezoelectricity.", "The remaining notes are on the crystal's structure and ground state.", "The crystal lies 5 meV per atom above another structure of this formula, one from OQMD in space group R-3."], "on_the_method": {"known_error": "In our tests against measurements, in r²SCAN, electronic permittivities under 5, in transition metals' compounds, were typically 10% off (4 crystals)."}}, "run_times": {"this_property": ["r²SCAN DFPT Γ-point phonons, permittivity and Born charges with their ground state (8 atoms, 100 k-points, further k-points of its own for the field's response): 15 s on 16 vCPUs (AMD EPYC)."]}}